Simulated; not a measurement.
{"conductor": "Ta2N (anti-CdI2 type)", "space_group": "P-3m1 (164)", "shape": "a free-standing wire along [2-1-10]", "atoms_in_the_bare_cut's_repeat": "Ta16N8", "nominal_diameter_nm_at_r²SCAN's_lattice": 1.15, "series": ["The wires of Ta2N (anti-CdI2 type) along [2-1-10]", "Conductors' bare wires of about 1.25 nm in diameter"], "about": "The ballistic conductance counts the channels that are open along the current, with the atoms at rest. It's the most that this perfect periodic structure could pass, with ideal contacts, and isn't a resistivity: a real line conducts far less once it's longer than a mean free path, and roughness can scatter its surface's states most.", "method": "Plane-wave PAW DFT in VASP, in r²SCAN, PBEsol and RPBE, at 450 eV, with the datasets N and Ta_pv, about 11 Å of vacuum and no dipole correction. The structure is r²SCAN's, and in PBEsol and RPBE it's scaled evenly to that method's own bulk volume, without being relaxed again. The self-consistent run, which gives the work function, has a Gaussian smearing of 0.06 eV, and k-points that span 60 Å or more. In its fixed potential we took the bands and their slopes at 63 k-points in r²SCAN, on a mesh that is 3 times as fine near the Fermi level. Our own script then continued each level linearly across its cell of that mesh, found the chemical potential at 300 K, and averaged the number of open channels over the electrons' energies. The bulk's values are calculated likewise, along the same direction. The nominal diameter and cross-section are those of a cylinder that holds the conductor's atoms at the bulk's mean volume for an atom. The excess energy is at 0 K, over as much of the bulk crystal as its atoms make. 1 fΩ m² is 10⁻¹⁵ Ω m², and one quantum is 77.5 µS.", "structure_found_by": "Of the round cuts of about this diameter through the crystal, we took the one that breaks the fewest bonds for its girth and keeps near the formula, by a count of bonds and not by DFT. It keeps r²SCAN's bulk lattice along its axis, in the shortest repeat. PBEsol relaxed all its atoms, both as cut and from a shaken start with no symmetry. The shaken one ended no lower, to within 8 meV, so r²SCAN then relaxed the other. Longer repeats and other packings weren't searched, so it needn't be the lowest form, and a real wire might reconstruct or break up. r²SCAN's relaxation has 0.1 eV of smearing, and k-points that span 80 Å or more. With those it also tried a start with parallel moments and one with mixed signs. The cell is 0.126 eV lower with moments, so it was relaxed again with them, and the other methods start from those. Each method's final run also started from larger moments, whose state is taken, with no further relaxation, if it's over 3 meV lower. r²SCAN was also searched again with its final run's settings, from parallel and mixed moments, and the lowest settled state is taken if it's over 3 meV lower, in that method alone and with no further relaxation. Another magnetic order may be lower still.", "tests": "Our sums gave free electrons' exact conductance within 1% in one, two and three dimensions, but they can miscount at a node or a small gap, usually upwards, unless the mesh there is very fine. Several metals' bulk conductances are within about 1% of those that a second code, our DFT code, gave by another method, and CoSi's and CuAl2's within 3%. A finer mesh moved most tested bulks' by at most about 1%. In six wires, of Cu, Ru, Mo, NiAl, CoSi and NbAs, a cutoff of 600 eV, 5 Å more vacuum or denser k-points in the self-consistent run moved r²SCAN's conductance by at most 1.3%, its excess energy by 0.2% and its work function by 0.09 eV (2%). Two other settings matter more. ", "lab_check": "The conductance hasn't been checked against measurements. The work functions missed our check, on 24 clean faces of ten elements, in films of 1.5 nm or more, against Derry, Kern and Worth's recommended values (as arXiv:1902.07811 quotes them). On average r²SCAN's were 0.28 eV (5.9%) off, PBEsol's 0.20 eV (4.2%) and RPBE's 0.41 eV (8.7%), mostly too low, where our mark was 5%. Their changes between faces were 38 to 43% off, against a mark of 35%, though about 89% had the right sign.", "doubts": ["Some of these results are doubtful; see the notes after them."], "results": {"r²SCAN": {"ballistic_conductance_along": {"[2-1-10]": {"in_quanta_of_2e2_over_h": 4.78, "per_area_of_the_cross_section_per_fOhm_m2": 0.355, "the_bulk's_per_fOhm_m2": 0.703, "over_the_bulk's": 0.505, "quanta_with_the_chemical_potential_shifted_by_eV": {"-0.2": 5.33, "-0.1": 5.25, "+0.1": 4.91, "+0.2": 6.4}, "percent_in_the_up_spin": 52, "conductivity_over_the_bulk's_if_all_states_had_one_lifetime": 0.248}}, "density_of_states_at_the_chemical_potential_per_eV_and_atom_of_the_conductor": 0.476, "the_bulk's_density_of_states": 0.38, "work_function_eV": 4.28, "excess_energy_eV_per_atom": 0.897, "excess_energy_per_nominal_surface_J_m2": 3.1, "moments_in_the_atoms'_spheres_muB": {"least": -0.4, "most": 0.46, "sum": 0.13}}, "PBEsol": {"lengths_scaled_by": 0.9957, "ballistic_conductance_along": {"[2-1-10]": {"in_quanta_of_2e2_over_h": 5.32, "per_area_of_the_cross_section_per_fOhm_m2": 0.398, "the_bulk's_per_fOhm_m2": 0.692, "over_the_bulk's": 0.576, "quanta_with_the_chemical_potential_shifted_by_eV": {"-0.2": 7.21, "-0.1": 6.32, "+0.1": 5.43, "+0.2": 7.17}, "percent_in_the_up_spin": 61, "conductivity_over_the_bulk's_if_all_states_had_one_lifetime": 0.224}}, "density_of_states_at_the_chemical_potential_per_eV_and_atom_of_the_conductor": 0.65, "the_bulk's_density_of_states": 0.377, "work_function_eV": 4.3, "excess_energy_eV_per_atom": 0.935, "excess_energy_per_nominal_surface_J_m2": 3.26, "moments_in_the_atoms'_spheres_muB": {"least": -0.21, "most": 0.17, "sum": 0.14}}, "RPBE": {"lengths_scaled_by": 1.009, "ballistic_conductance_along": {"[2-1-10]": {"in_quanta_of_2e2_over_h": 5.28, "per_area_of_the_cross_section_per_fOhm_m2": 0.385, "the_bulk's_per_fOhm_m2": 0.679, "over_the_bulk's": 0.567, "quanta_with_the_chemical_potential_shifted_by_eV": {"-0.2": 5.47, "-0.1": 5.95, "+0.1": 5.55, "+0.2": 6.85}, "percent_in_the_up_spin": 56, "conductivity_over_the_bulk's_if_all_states_had_one_lifetime": 0.227}}, "density_of_states_at_the_chemical_potential_per_eV_and_atom_of_the_conductor": 0.677, "the_bulk's_density_of_states": 0.4, "work_function_eV": 4.11, "excess_energy_eV_per_atom": 0.803, "excess_energy_per_nominal_surface_J_m2": 2.72, "moments_in_the_atoms'_spheres_muB": {"least": -0.34, "most": 0.37, "sum": 0.34}}, "PBEsol+SOC": {"no_result": "It's magnetic in PBEsol, and we added spin–orbit coupling only where there are no moments."}}, "agreement_on_the_conductance_per_area": {"[2-1-10]": {"range_across_methods_as_percent_of_their_mean": 11, "it_is": "below the bulk's in every method"}}, "inside_the_wire": {"about": "In r²SCAN. The shares of the conductance along [2-1-10] weigh each state by its projections on the atoms' spheres, which favour d orbitals.", "a_bond_joins_atoms_of_the_ideal_cut_within_A": 2.61, "percent_of_the_bulk's_bonds_lost": 10, "mean_change_in_a_bond's_length_percent": -1.4, "widest_distance_across_between_nuclei_A": 10.5, "percent_of_atoms_that_lost_a_bond": 29, "percent_of_the_conductance_on_those": 34}, "structure_in_r²SCAN": {"repeat_A": [[3.0754, 0.0, 0.0]], "currents'_directions": {"[2-1-10]": [1.0, 0.0, 0.0]}, "atoms_A": [["Ta", 1.537, 5.55, 10.608], ["Ta", -0.001, 6.554, 8.284], ["Ta", 1.537, 3.865, 8.232], ["N", 0.0, 4.682, 11.859], ["N", 0.0, 4.81, 7.075], ["Ta", 0.0, 2.893, 10.601], ["N", 1.538, 7.251, 11.866], ["N", 1.537, 7.414, 7.057], ["Ta", 0.0, 8.173, 10.624], ["Ta", 1.537, 5.58, 5.803], ["Ta", 0.001, 6.37, 13.194], ["Ta", 1.538, 3.852, 13.148], ["N", 1.537, 2.069, 11.862], ["N", 1.537, 1.824, 6.978], ["Ta", 1.537, 9.309, 8.142], ["Ta", 0.0, 1.258, 8.33], ["Ta", 0.0, 2.99, 6.011], ["Ta", -0.001, 8.194, 5.794], ["Ta", 1.537, 0.321, 10.653], ["Ta", 1.539, 8.965, 12.95], ["Ta", 0.0, 1.266, 13.026], ["N", 0.002, 10.127, 11.994], ["N", -0.001, 9.835, 6.967], ["Ta", 1.54, 10.646, 10.69]], "their_moments_muB": [-0.01, -0.01, -0.02, 0.0, 0.0, 0.01, 0.0, -0.01, 0.03, 0.0, -0.04, 0.02, -0.02, 0.0, 0.0, 0.0, 0.02, -0.27, 0.46, 0.0, 0.35, 0.0, -0.02, -0.41]}, "notes_on_the_results": {"doubts": ["It has moments in r²SCAN, unlike the bulk in these runs. r²SCAN tends to overestimate a metal's moments, so they may be too large or spurious."]}, "run_times": ["r²SCAN relaxation of a bulk crystal, in VASP, 2 runs (3 atoms): 51 to 266 s each on 16 vCPUs (AMD EPYC).", "r²SCAN bands of a bulk crystal, in VASP (3 atoms): 279 s on 32 vCPUs (Intel Xeon).", "PBEsol relaxation of a bulk crystal, in VASP, 2 runs (3 atoms): 14 to 103 s each on 16 vCPUs (AMD EPYC).", "PBEsol bands of a bulk crystal, in VASP (3 atoms): 78 s on 32 vCPUs (AMD EPYC).", "RPBE relaxation of a bulk crystal, in VASP, 2 runs (3 atoms): 65 to 81 s each on 16 vCPUs (AMD EPYC).", "RPBE bands of a bulk crystal, in VASP (3 atoms): 139 s on 32 vCPUs (AMD EPYC).", "PBEsol bands with spin–orbit coupling of a bulk crystal, in VASP (3 atoms): 361 s on 32 vCPUs (Intel Xeon).", "PBEsol relaxation of a wire, in VASP, 2 runs (24 atoms): 543 to 785 s each on 32 vCPUs (AMD EPYC, Intel Xeon).", "r²SCAN relaxation of a wire, in VASP, 2 runs (24 atoms): 834 to 1,137 s each on 32 vCPUs (AMD EPYC).", "r²SCAN single point of a wire, in VASP, 5 runs (24 atoms): 719 to 4,051 s each on 32 vCPUs (AMD EPYC, Intel Xeon).", "r²SCAN relaxation of a wire, in VASP, which ended unfinished (24 atoms): 3,612 s on 32 vCPUs (AMD EPYC).", "r²SCAN bands of a wire, in VASP (24 atoms): 3,102 s on 32 vCPUs (Intel Xeon).", "r²SCAN single point of a bulk crystal, in VASP (3 atoms): 217 s on 16 vCPUs (AMD EPYC).", "PBEsol bands of a wire, in VASP (24 atoms): 1,520 s on 32 vCPUs (Intel Xeon).", "PBEsol single point of a wire, in VASP (24 atoms): 430 s on 32 vCPUs (AMD EPYC).", "PBEsol single point of a bulk crystal, in VASP (3 atoms): 161 s on 16 vCPUs (AMD EPYC).", "RPBE bands of a wire, in VASP (24 atoms): 1,517 s on 32 vCPUs (Intel Xeon).", "RPBE single point of a wire, in VASP (24 atoms): 344 s on 32 vCPUs (Intel Xeon).", "RPBE single point of a bulk crystal, in VASP (3 atoms): 141 s on 16 vCPUs (AMD EPYC)."]}